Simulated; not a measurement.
{"material": "P4/nmm InBi(001) on Pm-3n Nb₃Au(100)", "family": "joints between two conductors", "design": {"substrate": "Nb3Au", "film": "InBi", "fit": 1}, "method": "One abrupt interface between two stoichiometric slabs in vacuum, at 0 K, with the film strained to the substrate. Indices are on the axes of each space group's standard setting. Each crystal was relaxed beforehand in r²SCAN+rVV10 in VASP. The learned potential PET-MAD ranked its faces and endings, and with D3 chose the arrangement, and but for magnetic metals and some other magnets set the film's thinning and inner displacements and each slab's far face, which DFT holds as they are. r²SCAN+rVV10 in our DFT code (PAW, 480 eV, dipole correction) relaxed up to 6 Å on each side of the interface, and the same atoms of each slab alone, for up to three pairs of endings. The values are those of the pair with the highest work of separation less the cost of its two cuts, which is the potential's less what the bare slabs gain in DFT.", "check_against_measurements": {"summary": "The works were compared with published values for 30 pairs. The 6 pairs of solid elements, whose values rest on estimated surface energies, were 0.27 J/m² off (root mean square), but the 24 of a metal on a carbide, nitride or boride, mostly measured as liquid drops and then raised by 28% (the median by which the solid metals' calculated surface energies exceed their liquids' measured surface tensions), were 1.3 J/m² too high on average, and their differences hardly beat predicting none (1.15 against 1.26 J/m²). The work functions of 41 faces, nearly all of elements, were 0.31 eV off, and 0.11 eV too low on average. Works between other compounds, and the distance, are unchecked. About a fifth of the library was added after this comparison: most of its magnets, ordered alloys and semimetals, every crystal of over 24 atoms, and those with Pr, Nd or a noble gas.", "properties": {"work of separation": {"bar": "missed, with an error in a change of 1.18 J/m², against a bar of 0.45 and 1.44 for predicting no change", "least_change_taken_as_resolved": "1.45 J/m²"}, "contact potential": {"bar": "missed, with an error in a change of 0.41 eV, against a bar of 0.30 and 0.82 for predicting no change", "least_change_taken_as_resolved": "0.45 eV"}}}, "warnings": ["Nothing tests how far the two crystals would react in time, or whether this interface could be grown. Other faces, endings or oxygen contents can give very different values."], "caution": "Some of these results are doubtful; see the notes after them.", "substrate": {"formula": "Nb3Au", "space_group": "Pm-3n", "lattice_lengths_A": [5.203, 5.203, 5.203], "face": "(100)", "cells_in_the_ending": 1, "outer_planes_before_relaxing": "Nb, Nb₂Au at 1.3 Å, Nb at 2.6 Å", "on_the_relaxed_bare_face": "each element's outermost atom lies at a depth of 0.0 Å for Nb and 0.9 Å for Au", "bare_work_function_eV": 3.89}, "film": {"formula": "InBi", "space_group": "P4/nmm", "lattice_lengths_A": [4.867, 4.867, 5.165], "face": "(001)", "cells_in_the_ending": 1, "outer_planes_before_relaxing": "Bi, In₂ at 1.9 Å", "on_the_relaxed_bare_face": "each element's outermost atom lies at a depth of 0.0 Å for Bi and 1.9 Å for In", "note": "The lattice lengths are the unstrained crystal's, and the bare levels the strained film's.", "bare_work_function_eV": 4.24}, "fit": "5 cells of InBi(001) on 4 of Nb₃Au(100), with [2-10] along [010], in 108.3 Å² and 140 atoms; the film is strained by −4.4% and −4.4% in the plane and +9.3% along its normal", "values": {"work_of_separation_J_per_m2": 2.31, "shortest_distance_across_A": 2.77, "contact_potential_eV": 0.35}, "standard_errors": {}, "definitions": {"work_of_separation_J_per_m2": "The energy to part the interface into two relaxed slabs, with the film still strained.", "shortest_distance_across_A": "The shortest distance between an atom of the substrate and one of the film.", "contact_potential_eV": "The film's work function less the substrate's, on the bare faces that join."}, "search": ["the learned potential PET-MAD, with D3's dispersion, relaxed 32 placings of 2 pairs of endings, and has a work of separation of 2.43 J/m² for this one", "Nb₃Au ends, before relaxing and in one cell of its face, in Nb, Nb₂Au at 1.3 Å, Nb at 2.6 Å", "InBi ends, before relaxing and in one cell of its face, in Bi, In₂ at 1.9 Å"], "other_endings": ["in the same DFT with Nb₃Au ending in Nb₂Au, Nb at 1.3 Å, Nb₂Au at 2.6 Å, which ranks 0.10 J/m² behind: contact potential −0.31 eV and work of separation 2.21 J/m², with a bare work function of 4.55 eV for Nb₃Au and Bi–Nb nearest across (its joined cell's furthest atom, of In, moved 2.45 Å; less sure, for a rearranged joined cell and a slab that may have changed form)"], "bonding": "shortest distance across 2.77 Å (In–Au, the film's atom first); contacts within 1.17 times their covalent radii and 0.7 Å of both atoms' shortest: In–Au 1.8 per nm² at 2.77–2.79 Å, Bi–Nb 18.5 per nm² at 2.83–3.55 Å, In–Nb 14.8 per nm² at 2.83–3.26 Å, Bi–Au 1.8 per nm² at 2.84–2.85 Å", "structure": {"cell_A": [[10.407, 0.0, 0.0], [0.0, 10.407, 0.0], [0.0, 0.0, 43.2]], "symbols": "Nb Nb Au Nb Nb Nb Au Nb Nb Nb Au Nb Nb Nb Au Nb Nb Nb Au Nb Nb Nb Au Nb Nb Nb Au Nb Nb Nb Au Nb Nb Nb Au Nb Nb Nb Au Nb Nb Nb Au Nb Nb Nb Au Nb Nb Nb Au Nb Nb Nb Au Nb Nb Nb Au Nb Nb Nb Au Nb Nb Nb Au Nb Nb Nb Au Nb Nb Nb Au Nb Nb Nb Au Nb Bi In In Bi Bi In In Bi Bi In In Bi Bi In In Bi Bi In In Bi Bi In In Bi Bi In In Bi Bi In In Bi Bi In In Bi Bi In In Bi Bi In In Bi Bi In In Bi Bi In In Bi Bi In In Bi Bi In In Bi", "substrate_atoms": 80, "positions_from_the_learned_potential_A": [[1.24, 10.39, 7.61], [3.96, 10.39, 7.62], [2.6, 2.58, 7.5], [0.0, 2.59, 8.64], [2.6, 1.3, 10.05], [2.6, 3.91, 10.04], [0.0, 10.4, 10.12], [10.4, 2.59, 11.3], [1.3, 0.0, 12.65], [3.9, 0.0, 12.65], [2.6, 2.6, 12.65], [10.4, 2.61, 13.94], [2.57, 1.3, 15.28], [2.56, 3.9, 15.16], [0.03, 10.41, 15.2], [10.34, 2.63, 16.62], [1.25, 0.04, 17.94], [3.87, 0.04, 17.88], [2.54, 2.71, 17.73], [10.37, 2.55, 19.23], [1.24, 5.19, 7.61], [3.96, 5.19, 7.62], [2.6, 7.79, 7.5], [0.0, 7.8, 8.64], [2.6, 6.5, 10.05], [2.6, 9.11, 10.04], [0.0, 5.19, 10.12], [10.4, 7.8, 11.3], [1.3, 5.2, 12.65], [3.9, 5.2, 12.65], [2.6, 7.8, 12.65], [10.4, 7.81, 13.95], [2.54, 6.54, 15.17], [2.59, 9.14, 15.26], [10.35, 5.2, 15.25], [10.34, 7.79, 16.63], [1.27, 5.23, 17.73], [3.85, 5.23, 17.53], [2.54, 7.76, 17.72], [10.37, 7.89, 19.24], [6.44, 10.39, 7.61], [9.16, 10.39, 7.62], [7.81, 2.58, 7.5], [5.2, 2.59, 8.64], [7.8, 1.3, 10.05], [7.8, 3.91, 10.04], [5.2, 10.4, 10.12], [5.2, 2.59, 11.3], [6.5, 0.0, 12.65], [9.11, 0.0, 12.65], [7.8, 2.6, 12.65], [5.2, 2.61, 13.94], [7.76, 1.33, 15.21], [7.77, 3.93, 15.3], [5.17, 0.02, 15.26], [5.18, 2.61, 16.59], [6.47, 0.01, 17.8], [9.09, 0.01, 17.56], [7.75, 2.57, 17.83], [5.11, 2.64, 19.17], [6.44, 5.19, 7.61], [9.16, 5.19, 7.62], [7.81, 7.79, 7.5], [5.2, 7.8, 8.64], [7.8, 6.5, 10.05], [7.8, 9.11, 10.04], [5.2, 5.19, 10.12], [5.2, 7.8, 11.3], [6.5, 5.2, 12.65], [9.11, 5.2, 12.65], [7.8, 7.8, 12.65], [5.2, 7.83, 13.94], [7.79, 6.5, 15.32], [7.75, 9.09, 15.22], [5.24, 5.23, 15.2], [5.18, 7.84, 16.59], [6.39, 5.2, 18.04], [9.09, 5.21, 17.94], [7.75, 7.86, 17.86], [5.1, 7.81, 19.16], [4.88, 1.9, 35.7], [3.83, 3.98, 33.79], [2.8, 0.86, 33.79], [1.74, 2.94, 31.82], [4.88, 1.9, 30.16], [3.83, 3.98, 28.17], [2.79, 0.86, 28.17], [1.76, 2.94, 26.19], [5.83, 0.1, 23.61], [3.74, 4.28, 23.99], [2.92, 0.01, 23.12], [2.54, 1.64, 20.39], [6.96, 8.14, 35.7], [5.91, 10.22, 33.79], [4.88, 7.11, 33.79], [3.82, 9.18, 31.82], [6.96, 8.14, 30.16], [5.92, 10.22, 28.17], [4.88, 7.1, 28.17], [3.84, 9.18, 26.19], [7.81, 6.78, 23.5], [5.81, 10.4, 20.57], [5.24, 7.71, 22.15], [2.54, 8.88, 20.34], [0.72, 10.23, 35.7], [10.07, 1.9, 33.79], [9.04, 9.19, 33.79], [7.99, 0.85, 31.82], [0.71, 10.22, 30.16], [10.08, 1.9, 28.17], [9.04, 9.18, 28.17], [8.0, 0.86, 26.19], [0.25, 0.08, 24.23], [10.12, 2.18, 22.17], [7.75, 6.7, 20.37], [8.93, 10.37, 20.38], [2.8, 6.06, 35.7], [1.75, 8.14, 33.79], [0.72, 5.03, 33.79], [10.07, 7.1, 31.82], [2.79, 6.06, 30.16], [1.75, 8.14, 28.17], [0.71, 5.02, 28.17], [10.08, 7.1, 26.19], [2.72, 7.15, 23.86], [10.28, 8.17, 22.26], [0.45, 4.9, 23.75], [0.48, 5.24, 20.49], [9.05, 3.98, 35.7], [7.99, 6.06, 33.79], [6.96, 2.94, 33.79], [5.91, 5.02, 31.82], [9.04, 3.98, 30.16], [8.0, 6.06, 28.17], [6.96, 2.94, 28.17], [5.92, 5.02, 26.19], [7.85, 3.72, 23.67], [7.77, 3.66, 20.37], [5.4, 2.73, 22.1], [4.11, 5.24, 20.36]], "relaxed_positions_A": [[1.24, 10.39, 7.61], [3.96, 10.39, 7.62], [2.6, 2.58, 7.5], [0.0, 2.59, 8.64], [2.6, 1.3, 10.05], [2.6, 3.91, 10.04], [0.0, 10.4, 10.12], [10.4, 2.59, 11.3], [1.3, 0.0, 12.65], [3.9, 0.0, 12.65], [2.6, 2.6, 12.65], [10.39, 2.59, 13.92], [2.56, 1.29, 15.28], [2.67, 3.91, 15.22], [0.09, 10.32, 15.17], [10.38, 2.55, 16.58], [1.24, -0.02, 17.93], [3.9, -0.0, 17.92], [2.56, 2.62, 17.76], [10.33, 2.49, 19.18], [1.24, 5.19, 7.61], [3.96, 5.19, 7.62], [2.6, 7.79, 7.5], [0.0, 7.8, 8.64], [2.6, 6.5, 10.05], [2.6, 9.11, 10.04], [0.0, 5.19, 10.12], [10.4, 7.8, 11.3], [1.3, 5.2, 12.65], [3.9, 5.2, 12.65], [2.6, 7.8, 12.65], [10.4, 7.74, 13.93], [2.53, 6.48, 15.18], [2.68, 9.11, 15.28], [10.38, 5.12, 15.29], [10.37, 7.77, 16.61], [1.3, 5.17, 17.79], [3.92, 5.19, 17.63], [2.56, 7.72, 17.73], [10.38, 7.8, 19.21], [6.44, 10.39, 7.61], [9.16, 10.39, 7.62], [7.81, 2.58, 7.5], [5.2, 2.59, 8.64], [7.8, 1.3, 10.05], [7.8, 3.91, 10.04], [5.2, 10.4, 10.12], [5.2, 2.59, 11.3], [6.5, 0.0, 12.65], [9.11, 0.0, 12.65], [7.8, 2.6, 12.65], [5.19, 2.6, 13.93], [7.87, 1.29, 15.19], [7.75, 3.91, 15.28], [5.21, 0.08, 15.31], [5.19, 2.65, 16.58], [6.5, -0.01, 17.89], [9.11, -0.02, 17.54], [7.77, 2.54, 17.76], [5.12, 2.58, 19.17], [6.44, 5.19, 7.61], [9.16, 5.19, 7.62], [7.81, 7.79, 7.5], [5.2, 7.8, 8.64], [7.8, 6.5, 10.05], [7.8, 9.11, 10.04], [5.2, 5.19, 10.12], [5.2, 7.8, 11.3], [6.5, 5.2, 12.65], [9.11, 5.2, 12.65], [7.8, 7.8, 12.65], [5.2, 7.87, 13.94], [7.86, 6.48, 15.33], [7.74, 9.1, 15.26], [5.26, 5.28, 15.19], [5.2, 7.82, 16.58], [6.44, 5.2, 17.98], [9.11, 5.17, 17.99], [7.78, 7.81, 17.86], [5.1, 7.75, 19.15], [4.72, 1.92, 35.82], [3.66, 4.0, 33.9], [2.63, 0.89, 33.91], [1.57, 2.96, 31.94], [4.71, 1.92, 30.27], [3.67, 4.0, 28.29], [2.63, 0.88, 28.29], [1.59, 2.96, 26.31], [5.75, 0.13, 23.58], [3.63, 4.24, 24.01], [2.83, 0.05, 23.22], [2.51, 1.63, 20.42], [6.8, 8.17, 35.82], [5.74, 10.24, 33.9], [4.71, 7.13, 33.91], [3.66, 9.2, 31.94], [6.79, 8.16, 30.27], [5.75, 10.25, 28.29], [4.71, 7.12, 28.29], [3.67, 9.2, 26.31], [7.79, 6.84, 23.44], [5.72, 10.34, 20.61], [5.13, 7.64, 22.17], [2.53, 8.85, 20.35], [0.55, 10.25, 35.82], [9.9, 1.92, 33.9], [8.87, 9.21, 33.91], [7.82, 0.88, 31.94], [0.54, 10.24, 30.27], [9.91, 1.92, 28.29], [8.87, 9.21, 28.29], [7.83, 0.88, 26.31], [0.08, 0.22, 24.13], [9.83, 2.22, 22.07], [7.72, 6.65, 20.4], [8.82, 10.22, 20.35], [2.63, 6.09, 35.82], [1.58, 8.16, 33.9], [0.55, 5.05, 33.91], [9.9, 7.12, 31.94], [2.63, 6.08, 30.27], [1.59, 8.17, 28.29], [0.54, 5.04, 28.29], [9.91, 7.12, 26.31], [2.67, 7.22, 23.94], [10.37, 8.12, 22.3], [0.38, 4.98, 23.91], [0.6, 5.14, 20.61], [8.88, 4.0, 35.82], [7.82, 6.08, 33.9], [6.79, 2.97, 33.91], [5.74, 5.04, 31.94], [8.87, 4.0, 30.27], [7.83, 6.08, 28.29], [6.79, 2.96, 28.29], [5.75, 5.04, 26.31], [7.83, 3.8, 23.88], [7.73, 3.62, 20.32], [5.53, 2.79, 22.15], [3.94, 5.16, 20.49]], "largest_force_eV_per_A": 0.054}, "notes_on_the_results": {"warnings": ["The joined cell has rearranged, moving an atom of In in InBi by 3.6 Å, and another search could end elsewhere.", "The calculated cell of InBi differs in shape from its measured one by over 5%, so the fit and the strains may not be the real crystal's."]}, "run_times": ["structure search with the learned potential PET-MAD and D3 (140 atoms): 333 s on 16 vCPUs (Intel Xeon).", "r²SCAN+rVV10 relaxation of a slab in our DFT code, 5 runs (60 to 140 atoms): 33 to 811 s each on 16 vCPUs (AMD EPYC, Intel Xeon).", "r²SCAN+rVV10 single point of a slab in our DFT code, 2 runs (140 atoms): 215 to 245 s each on 60 vCPUs (Intel Xeon).", "r²SCAN+rVV10 single point of a slab in our DFT code, 3 runs (60 to 80 atoms): 54 to 131 s each on 16 vCPUs (AMD EPYC, Intel Xeon)."]}